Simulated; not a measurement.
{"formula": "MgPd3Zn2", "space_group": "P4/mmm", "property": "orbital make-up of the electronic states", "method": {"name": "r²SCAN, with Löwdin's projections of the states", "program": "our DFT code", "known_error": "In our tests on 61 crystals, our DFT code and VASP agreed within 0.05 eV on a centre and 1 point on a share nine times in ten, but another choice of orbitals often changes a share by 10 to 60% of itself, and typically moves a centre by 0.1 eV, or by 0.3 for an early metal's d and 0.7 for a metal's p."}, "notes": ["Our DFT code projects the states on free atoms' orbitals, made orthogonal by Löwdin's method, and our own script averages over energy, so counts and shares are approximate.", "A shell's centre is the mean energy of the middle 80% of its filled states, over all its element's atoms, and its marks are the means around their 10% and 90% points. Its count includes its share of the bonds, so a formally empty shell has one too.", "In our tests against measurement (in arXiv:1505.05245 and arXiv:2007.11150), r²SCAN put the d states of Zn and Cd 1.6 to 3.2 eV too high.", "Energies are from the Fermi level, and states are counted down to −12 eV, or −17 for Zn 3d. A shell may have gaps between its marks, so its centre is a mean and needn't be a level. Weight in a distant band can pull a mark far out, and the centre too.", "Densities of states are of both spins, and are converged to about 5%, except beside narrow peaks and in dips. Those at the Fermi level are averaged over about 0.1 eV, so beside a steep edge they take in its tail."], "caution": "Some of these results are doubtful; see the notes after them.", "structure": {"cell": {"a": 2.941, "c": 10.063}, "sites": [["Mg", "1a", 0, 0, 0], ["Pd", "1d", 0.5, 0.5, 0.5], ["Pd", "2h", 0.5, 0.5, 0.1806], ["Zn", "2g", 0, 0, 0.3385]], "relaxed_in": "r²SCAN", "starting_structure": "a calculated one from the Alexandria database"}, "values": {"filled_shells": {"Pd 4d": {"electrons_per_atom": 9.6, "centre_eV": -3.34, "lower_mark_eV": -5.2, "upper_mark_eV": -2.1}, "Zn 3d": {"electrons_per_atom": 10.0, "centre_eV": -7.5, "lower_mark_eV": -7.8, "upper_mark_eV": -6.6}}, "states_at_the_fermi_level_per_eV_per_atom": 0.22, "mean_states_per_eV_per_atom_in_ranges_from_the_fermi_level": {"−1.5 to 0 eV": 0.25, "−0.3 to 0 eV": 0.21, "0 to 0.3 eV": 0.27, "0 to 1.5 eV": 0.3}, "shares_at_the_fermi_level_percent": {"Pd 4d": 24, "Zn 3d": 1, "the rest": 75}, "states_at_the_fermi_level_per_eV_per_atom_of_its_element": {"Pd 4d": 0.1, "Zn 3d": 0.006}}, "ground_state": {"method": "r²SCAN", "program": "our DFT code", "energy_above_hull_meV_per_atom": 8, "magnetic_order": "none"}, "notes_on_the_results": {"notes": ["Within 1.5 eV of the Fermi level the density of states, per eV and atom and averaged over about 0.1 eV, is highest (0.38) at +0.40 eV. Within 1.5 eV of the Fermi level it is lowest (0.21) at −0.15 eV.", "The rest of the states lies in shells that aren't named, such as most elements' outer s, or in no orbital, as between the atoms. At the Fermi level it is so large that the named shells are a poor description. Most metals' empty p shells aren't projected on, so their neighbours' counts and shares take in part of that weight."]}, "run_times": {"this_property": ["Our DFT code, r²SCAN single point with density of states (6 atoms, 576 k-points, 3,388-point k-mesh for the density of states): 31 s on 4 vCPUs (AMD EPYC)."]}}